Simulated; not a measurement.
{"formula": "HTeO3", "space_group": "Pna2_1", "property": "point defect", "of": {"defect": "S on O's site", "site": ["O", "4a", 0.2323, 0.0048, 0.6764]}, "method": {"name": "r²SCAN+rVV10 supercell at one k-point, searched from several starting structures in PBEsol, corrected for its size, and set against HSE06's band edges", "program": "VASP 6.6.1, with our DFT code for the band edges and the permittivity, and pydefect 0.10.1 for the correction"}, "notes": ["An electron that might trap itself beside it wasn't sought. Only the nearest neighbours are listed, so longer bonds may be left out.", "The remaining notes are on the crystal's structure and ground state.", "The gap in r²SCAN+rVV10 is typically 20 to 30% too narrow, by our tests."], "caution": "Some of these results are doubtful; see the notes after them.", "structure": {"cell": {"a": 12.017, "b": 8.018, "c": 4.726}, "sites": [["H", "4a", 0.2224, 0.1145, 0], ["H", "4a", 0.2495, 0.385, 0.1966], ["Te", "4a", 0.0603, 0.6404, 0.0437], ["Te", "4a", 0.1104, 0.0343, 0.4099], ["O", "4a", 0.0152, 0.9073, 0.6687], ["O", "4a", 0.0492, 0.546, 0.4057], ["O", "4a", 0.0762, 0.2349, 0.6123], ["O", "4a", 0.1484, 0.838, 0.2204], ["O", "4a", 0.209, 0.1693, 0.1837], ["O", "4a", 0.2323, 0.0048, 0.6764]], "relaxed_in": "r²SCAN+rVV10", "starting_structure": "a calculated one from the Materials Project"}, "values": {"stable_charges": null, "transition_levels": null, "formation_energy_with_fermi_level_at_valence_band_top_eV": null, "formation_energy_with_fermi_level_in_mid_gap_eV": null}, "ground_state": {"method": "r²SCAN+rVV10", "program": "our DFT code", "energy_above_hull_meV_per_atom": 0, "magnetic_order": "none"}, "notes_on_the_results": {"notes": ["Charges from +2 to −2 were calculated, in a supercell of 80 atoms whose images lie 9.3 Å apart. There, at one mean-value k-point, away from Γ, VASP relaxed 18 defect structures with PBEsol, and then, with r²SCAN+rVV10, the best at each charge that the defect held. A relaxation stops, often at its first step in the second functional, once it is predicted to gain under 4 meV more in the first or 8 meV in the second, and that gain is counted. One that runs out of steps may have up to 50 meV left. The size correction (after Kumagai and Oba) uses a static permittivity of 9.2 to 14.8 by axis. Of three sites it is on the one that is lowest at a charge of 0, by 0.09 and 0.11 eV in PBEsol. Its other charges were started only there, and on another site its levels may differ. Of the six sites that O has, only three were calculated.", "The band edges are HSE06's, by our DFT code, 4.0 eV apart. Aligned by the mean electrostatic potential, HSE06's valence-band top lies 0.57 eV below r²SCAN+rVV10's, and its conduction-band bottom 0.36 eV above r²SCAN+rVV10's, whose gap is 3.03 eV with the supercell's settings. These values leave out spin–orbit coupling, which hardly changes the ground state's gap. Unless it is said below, a deep level stays put while those edges move, so its depth changes by that edge's shift.", "The defect's levels aren't settled, since at a charge of −2 a run didn't finish or didn't settle.", "The study goes on without counting those runs of the defect, so none of the numbers below is settled. As the Fermi level rises through the gap, the defect's charge goes from +2 to +1, then 0, then −2. (+2/+1) isn't settled: it comes out 0.39 eV above the valence-band top and 3.57 eV below the conduction-band bottom, but would move towards the trapped hole's level by as much as that one is too deep. The crossing (+2/0) doesn't depend on that, and lies 0.77 eV above the valence-band top. (+1/0) lies 1.14 eV above the valence-band top and 2.82 eV below the conduction-band bottom: its hole traps itself on and around one S (one with 2 H neighbours). That comes from the closed shell's own orbital, counted from the band edge, which avoids the self-interaction that spreads such a carrier. This level moves with that edge, so HSE06's shift is no part of its depth. In our tests a carrier that spreads this far over its neighbours came out 0.2 to 0.3 eV too deep in a cell of the usual size. (0/−2) lies 2.96 eV above the valence-band top and 1.01 eV below the conduction-band bottom. It takes more than one electron at once (negative U), and there the charge −1 lies 0.23 eV higher.", "At a charge of 0, it has 2 H at 1.81 to 1.98 Å, where O had 2 H at 0.99 to 1.77 Å, and lies 0.5 Å off the site, and one H atom has moved 1.1 Å away from the defect's site. At a charge of +2, it has 2 H at 1.96 to 2.04 Å, where O had 2 H at 0.99 to 1.77 Å, and lies 0.5 Å off the site, and one H atom has moved 1.2 Å away from the defect's site. At a charge of −2, it has 2 H at 1.87 to 1.99 Å, where O had 2 H at 0.99 to 1.77 Å, and lies 0.4 Å off the site, and one H atom has moved 1.1 Å away from the defect's site. At a charge of +1 the defect has the trapped hole. 38% of its orbital is on one S, with 20% on one Te and 24% in all on three O, up to 4.5 Å away. The S's 2 bonds to H, of 1.81 to 1.98 Å, lengthen by between 0.02 and 0.13 Å.", "Formation energy, not settled: 5.23 eV with the Fermi level in mid-gap (3.69 eV at the valence-band top and 3.21 eV at the conduction-band bottom), with chemical potentials, counted from the elements at 0 K, of −3.15 eV for S and −0.95 eV for O, in equilibrium with solid H₂O from the Materials Project, solid TeO₂ from the Materials Project and solid (H₃O)₄(SO₄)₂·9H₂O from the Materials Project. By these energies the crystal can't form from H₂ and O₂ at 1000 K and 1 bar (−0.71 eV for H and −1.10 eV for O), so the growth that needs the least of those gases is taken, whether or not it is the best.", "At a charge of −2 the defect can capture a hole from the valence-band top, which frees 2.72 eV. Its luminescence isn't settled, since its levels aren't, so these numbers are only for information. The atoms then move, by 6.4 amu^½ Å in mass-weighted distance, and give 1.14 eV to phonons, so the emission peaks at 1.58 eV. Of that relaxation, 0.17 eV is the correction for the cell's size, mostly for the ions' polarisation beyond it. The motion and its forces are only those within the cell. By the forces that set off that motion, the phonons' mean energy is 57 meV, and so the Huang–Rhys factor is 20. That makes the band 0.60 eV wide at half its height in the cold, and 0.67 eV at 300 K. The two states' parabolas cross 0.55 eV up, which is the classical barrier to capture without light. Any error in HSE06's gap passes into these energies. This capture is at the level (−1/−2), 2.72 eV above the valence-band top and 1.24 eV below the conduction-band bottom. That isn't among the levels above, since the state at a charge of −1 misses being stable by 0.23 eV where it comes nearest. In that state, with one unpaired electron and 81% of the atoms' spin on one Te and five O, it has 2 H at 1.88 to 1.94 Å, where O had 2 H at 0.99 to 1.77 Å, and lies 0.4 Å off the site, and one H atom has moved 1.1 Å away from the defect's site.", "At a charge of −2 at least one starting structure didn't settle, or rearranged the whole cell, and is left out.", "The remaining notes are on the crystal's structure and ground state.", "Only estimates put some other structures of this formula higher, so one may still be lower. They rest partly on a stored DFT result in our DFT code's r²SCAN+D4, shifted by a fit to the scale of our DFT code's r²SCAN+rVV10, and partly on a structure that a learned potential relaxed, and DFT didn't."], "on_the_method": {"known_error": "This sort of defect wasn't checked systematically, but donors' levels deeper than 0.1 eV were 0.4 eV from measured ones on average, and anion vacancies' 0.6 eV; formation energies were 0.5 eV off for Schottky and Frenkel pairs, nearly all in halides, and a like calculation of neutral oxygen vacancies was 0.8 eV off."}}, "run_times": {"this_property": ["Our DFT code, r²SCAN single point (40 atoms, 24 k-points): 26 s on 4 vCPUs (AMD EPYC).", "Our DFT code, r²SCAN single point (40 atoms, 96 k-points): 20 s on 16 vCPUs (AMD EPYC).", "Our DFT code, r²SCAN single point with band energies, 4 runs (40 atoms): from 10 s (24 k-points, bands at 7 k-points) to 26 s (24 k-points, bands at 44 k-points) on 16 vCPUs, summing to 62 s.", "Our DFT code, HSE06 single point with band energies (40 atoms, 18 k-points, bands at 2 k-points): 4.5 min on 16 vCPUs (Intel Xeon).", "Our DFT code, r²SCAN DFPT Γ-point phonons, permittivity and Born charges with their ground state (40 atoms, 24 k-points, further k-points of its own for the field's response): 4.7 min on 16 vCPUs (Intel Xeon).", "pydefect, finite-size charge corrections, 30 runs: 2 to 5 s each on 4 vCPUs (AMD EPYC), summing to 82 s.", "Its runs, timed or not, include those on the perfect crystal, and any on an element, but not those behind its hull of competing phases."]}}